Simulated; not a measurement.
{"formula": "SrSn(PO4)2", "space_group": "C2/c", "property": "point defect", "of": {"defect": "interstitial H"}, "method": {"name": "r²SCAN supercell at one k-point, searched from several starting structures in PBEsol, corrected for its size, and set against HSE06's band edges", "program": "VASP 6.6.1, with our DFT code for the band edges and the permittivity, and pydefect 0.10.1 for the correction", "known_error": "Hydrogen's levels were 0.07 eV from measured ones on average in eight semiconductors, though in wide gaps it came out deep where a shallow state is also seen; formation energies were 0.5 eV off for Schottky and Frenkel pairs, nearly all in halides, and a like calculation of neutral oxygen vacancies was 0.8 eV off."}, "notes": ["Charges from +1 to −1 were calculated, in a supercell of 96 atoms whose images lie 9.7 Å apart. There, at one mean-value k-point, away from Γ, VASP relaxed eleven defect structures with PBEsol, and then, with r²SCAN, the best at each charge that the defect held. A relaxation stops, often at its first step in the second functional, once it is predicted to gain under 4 meV more in the first or 8 meV in the second, and that gain is counted. One that runs out of steps may have up to 50 meV left. The size correction (after Kumagai and Oba) uses a static permittivity of 6.5 to 9.5 by axis.", "Only its likeliest places were calculated, so a lower one may have been missed. Only the nearest neighbours are listed, so longer bonds may be left out. HSE06 often makes so wide a gap too narrow, by a few tenths of an eV or, in the widest, by over 2 eV, so levels may lie further from one edge or both than is given, and one just inside the true gap may be missed. The edges' error also passes into the formation energies of charged states, and of those with a shallow or localised carrier.", "The remaining notes are on the crystal's structure and ground state.", "The gap in r²SCAN is typically 20 to 30% too narrow, by our tests."], "values": {"host_band_gap_eV": 5.83, "stable_charges": [1, -1], "transition_levels": [{"charges": "+1/-1", "above_valence_band_eV": 4.21, "below_conduction_band_eV": 1.62}], "formation_energy_with_fermi_level_at_valence_band_top_eV": {"+1": -2.04, "0": 2.67, "-1": 6.37}, "formation_energy_with_fermi_level_in_mid_gap_eV": 0.87, "growth_for_these_energies": {"favours_the_defect": "most", "chemical_potentials_from_elements_at_0_K_eV": {"H": -0.71}, "in_equilibrium_with": ["H₂ gas at 1000 K and 1 bar"]}}, "structure": {"cell": {"a": 16.746, "b": 5.24, "c": 8.133, "beta": 115.98}, "sites": [["Sr", "4e", 0, 0.6796, 0.25], ["Sn", "4c", 0.25, 0.25, 0], ["P", "8f", 0.1416, 0.2383, 0.258], ["O", "8f", 0.0513, 0.2801, 0.1012], ["O", "8f", 0.1416, 0.0197, 0.8544], ["O", "8f", 0.1584, 0.459, 0.3983], ["O", "8f", 0.2209, 0.2297, 0.2127]], "relaxed_in": "r²SCAN", "starting_structure": "a measured one from the Crystallography Open Database"}, "ground_state": {"method": "r²SCAN", "program": "our DFT code", "energy_above_hull_meV_per_atom": 0, "magnetic_order": "none"}, "notes_on_the_results": {"notes": ["Aligned by the mean electrostatic potential, HSE06's valence-band top lies 0.84 eV below r²SCAN's, and its conduction-band bottom 0.30 eV above r²SCAN's, whose gap is 4.69 eV with the supercell's settings. These values leave out spin–orbit coupling, which hardly changes the ground state's gap. Unless it is said below, a deep level stays put while those edges move, so its depth changes by that edge's shift.", "The level (+1/−1) takes more than one electron at once (negative U), and there the charge 0 lies 0.51 eV higher.", "At a charge of +1, it has 1 O at 0.98 Å. At a charge of −1, it has 1 Sn at 1.68 Å, and 2 O atoms have moved 1.3 to 1.6 Å away from it.", "H₂ is taken as no richer than at 1000 K and 1 bar, and all else is at 0 K. Steam and hydrogen's other gaseous compounds are counted only as solids at 0 K, so in a crystal that hydrogen reduces easily the true formation energy is higher. With the Fermi level less than 2.04 eV above the valence-band top its energy is below zero, so it would form until it had pushed the Fermi level back."]}, "run_times": {"this_property": ["Our DFT code, r²SCAN single point (24 atoms, 36 k-points): 17 s on 4 vCPUs (AMD EPYC).", "Our DFT code, HSE06 single point (24 atoms, 16 k-points): 40 s on 16 vCPUs (AMD EPYC).", "Our DFT code, r²SCAN single point with band energies (24 atoms, 72 k-points, bands at 4 k-points): 8 s on 16 vCPUs (AMD EPYC).", "Our DFT code, r²SCAN DFPT Γ-point phonons, permittivity and Born charges with their ground state (24 atoms, 36 k-points, further k-points of its own for the field's response): 44 s on 16 vCPUs (AMD EPYC).", "pydefect, finite-size charge corrections, 11 runs: 2 to 4 s each on 4 vCPUs, summing to 32 s.", "Its runs, timed or not, include those on the perfect crystal, and any on an element, but not those behind its hull of competing phases."]}}